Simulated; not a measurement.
{"formula": "Ca3Pt2In", "space_group": "Immm", "property": "orbital make-up of the electronic states", "method": {"name": "r²SCAN, with Löwdin's projections of the states", "program": "our DFT code", "known_error": "In our tests on 61 crystals, our DFT code and VASP agreed within 0.05 eV on a centre and 1 point on a share nine times in ten, but another choice of orbitals often changes a share by 10 to 60% of itself, and typically moves a centre by 0.1 eV, or by 0.3 for an early metal's d and 0.7 for a metal's p."}, "notes": ["Our DFT code projects the states on free atoms' orbitals, made orthogonal by Löwdin's method, and our own script averages over energy, so counts and shares are approximate.", "A shell's centre is the mean energy of the middle 80% of its filled states, over all its element's atoms, and its marks are the means around their 10% and 90% points. Its count includes its share of the bonds, so a formally empty shell has one too.", "Energies are from the Fermi level, and states are counted down to −12 eV, or −17 for In 5s and In 5p. A shell may have gaps between its marks, so its centre is a mean and needn't be a level. Weight in a distant band can pull a mark far out, and the centre too.", "Densities of states are of both spins, and are converged to about 5%, except beside narrow peaks and in dips. Those at the Fermi level are averaged over about 0.1 eV, so beside a steep edge they take in its tail.", "The rest of the states lies in shells that aren't named, such as most elements' outer s, or in no orbital, as between the atoms. Most metals' empty p shells aren't projected on, so their neighbours' counts and shares take in part of that weight.", "The empty d shell of Ca is projected on for the shares, and not for the counts.", "The d shell of Ca is wide enough to take in part of the neighbours' states, so its weight at the Fermi level can be too high.", "These states are calculated without spin–orbit coupling, which would split In 5p and Pt 5d."], "structure": {"cell": {"a": 4.24, "b": 4.501, "c": 15.339}, "sites": [["Ca", "2a", 0, 0, 0], ["Ca", "4j", 0.5, 0, 0.3204], ["Pt", "4j", 0.5, 0, 0.1271], ["In", "2c", 0.5, 0.5, 0]], "relaxed_in": "r²SCAN", "starting_structure": "a calculated one from the Alexandria database"}, "values": {"filled_shells": {"Pt 5d": {"electrons_per_atom": 9.4, "centre_eV": -2.85, "lower_mark_eV": -3.5, "upper_mark_eV": -2.2}, "In 5s": {"electrons_per_atom": 1.6, "centre_eV": -5.53, "lower_mark_eV": -7.2, "upper_mark_eV": -1.4}, "In 5p": {"electrons_per_atom": 2.6, "centre_eV": -2.42, "lower_mark_eV": -4.6, "upper_mark_eV": -0.3}}, "states_at_the_fermi_level_per_eV_per_atom": 0.59, "mean_states_per_eV_per_atom_in_ranges_from_the_fermi_level": {"−1.5 to 0 eV": 0.33, "−0.3 to 0 eV": 0.52, "0 to 0.3 eV": 0.61, "0 to 1.5 eV": 0.56}, "shares_at_the_fermi_level_percent": {"Ca 3d": 37, "In 5p": 23, "Pt 5d": 9, "In 5s": 2, "the rest": 29}, "states_at_the_fermi_level_per_eV_per_atom_of_its_element": {"Ca 3d": 0.44, "Pt 5d": 0.17, "In 5s": 0.056, "In 5p": 0.8}}, "ground_state": {"method": "r²SCAN", "program": "our DFT code", "energy_above_hull_meV_per_atom": 104, "magnetic_order": "none"}, "notes_on_the_results": {"notes": ["Within 1.5 eV of the Fermi level the density of states, per eV and atom and averaged over about 0.1 eV, is highest (0.67) at +0.10 eV. Within 1.5 eV of the Fermi level it is lowest (0.23) at −1.40 eV."]}, "run_times": {"this_property": ["Our DFT code, r²SCAN single point with density of states, 2 runs (6 atoms, 9×9×9 k-mesh, 16×16×16 k-mesh for the density of states): 16 to 35 s each on 16 vCPUs.", "Of these, the runs added for the analysis of the shells (methods run: r²SCAN) used 9.3 vCPU-minutes.", "Of these, the runs added for the analysis of the Fermi level (methods run: r²SCAN) used 4.3 vCPU-minutes.", "A calculation may also rest on runs that weren't added for it."]}}